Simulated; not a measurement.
{"material": "amorphous SiO₂ on InAs", "family": "amorphous insulators on silicon, germanium and other cubic channels", "design": {"channel": "InAs", "host": "Si", "guest": "Si", "share": 0.4, "nitrogen": 0}, "what": "one periodic stack of amorphous SiO₂ and InAs(001), with two interfaces", "formula": "In48As40O126Si57", "method": "A stack is periodic, with two abrupt interfaces on InAs(001), and has no native oxide, interlayer, hydrogen or fixed charge. Both of the channel's faces end in In. The insulator has just enough extra anions to take the electrons of the faces' cut bonds. The insulator was melted and quenched between the faces by the learned potential PET-MAD, with every mass set to 25 u, under restraints that keep the channel whole, its back bonds free of anions, the anions apart and the film unpolarised. Then r²SCAN relaxed it for up to about eight steps at one k-point, with the channel's inner planes held, and lined up the two sides by the potentials at their atoms. The insulator's edges are medians over 6 cells of the glass alone, which PET-MAD quenched and r²SCAN relaxed. They are from PBE0 with 1/ε∞ of exact exchange, in one snapshot of PET-MAD's zero-point and 300 K vibrations. The channel's edges are HSE06's at r²SCAN's lattice, with the valence edge raised as spin–orbit coupling raises r²SCAN's. The code is our DFT code, but for the channel's lattice and spin–orbit shift and the glass's ε∞, which are VASP's.", "check_against_measurements": {"summary": "This method failed its check, against internal photoemission from one group on 12 channels and photoemission from seven groups on silicon. Between channels, a change in the insulator's conduction edge over the channel's valence edge was 0.68 eV off (root mean square), where 0.5 was allowed and predicting no change gives 0.70. A change of insulator was 0.69 eV off for electrons, against 0.64, and 0.87 for holes, against 0.92. Without silica, both were about twice as far off as predicting no change. Against internal photoemission, the conduction edges of insulators other than silica lay 0.5 eV too low on silicon, on average, and 0.5 eV too high on germanium. Barriers for holes were 0.7 eV too high on average, and Al₂O₃'s and HfO₂'s on silicon 0.9 to 2.3 eV too high. Nine of the alloy channels weren't compared, SiGe among them. The channel's gap, which the barrier for electrons subtracts, is unchecked, as are the density, the permittivity and the bonds.", "properties": {}}, "caveats": ["The potential feels no long-range field, and it sets where the ions near the interface end up, and so the interface's dipole. Melting eight pairs again in r²SCAN moved their mean barriers by up to 0.7 eV, and the standard errors leave that out.", "A stack has a gap if r²SCAN gives it over 0.3 eV at its one k-point. The others are averaged in, and the mean is unsound if they are the majority.", "By our own rule, a cell is partly crystallised if its cations' strongest Bragg peak is over half a perfect crystal's. Glassy ones have 0.15 to 0.4 of it, and some lie between.", "The hybrid's gaps of these glasses can miss those of real films by about 2 eV either way. Silica's is 9.9 eV against a measured 8.9 (Afanas'ev and Stesmans, 2000)."], "this_stack": {"electron_barrier_ev": 5.024, "hole_barrier_ev": 4.569, "r2scan_gap_at_one_k_point_ev": 1.146}, "mean_of_all_stacks": {"electron_barrier_ev": 5.046, "hole_barrier_ev": 4.548, "percent_with_a_gap": 100.0}, "partly_crystallised": false, "strongest_bragg_peak_of_the_cations": 0.153, "mean_atom_of_the_channel_faces": {"bonds_to_insulator_anions": 2.375, "bonds_to_insulator_cations": 0.125, "bonds_along_the_face": 0.0, "share_with_under_four_bonds": 0.0}, "largest_force_left_ev_angstrom": 0.117, "quench_ps": 13.8, "structure_from_learned_potential": {"lattice_angstrom": [[12.219, 0.0, 0.0], [0.0, 12.219, 0.0], [0.0, 0.0, 34.45]], "sites_fractional": [["In", 0.992, 0.9936, 0.4386], ["In", 0.2256, 0.2079, 0.4379], ["In", 0.0833, 0.5486, 0.4413], ["In", 0.2718, 0.807, 0.4301], ["In", 0.5048, 0.9991, 0.4535], ["In", 0.7466, 0.2451, 0.4354], ["In", 0.5091, 0.5588, 0.4415], ["In", 0.8044, 0.7862, 0.4528], ["As", 0.1271, 0.3685, 0.3985], ["As", 0.3902, 0.1194, 0.401], ["As", 0.1215, 0.8958, 0.3879], ["As", 0.3717, 0.6448, 0.3943], ["As", 0.6238, 0.3973, 0.4028], ["As", 0.8824, 0.1319, 0.3917], ["As", 0.6311, 0.8665, 0.4059], ["As", 0.8971, 0.6307, 0.4055], ["In", 0.0043, 0.2568, 0.3511], ["In", 0.2641, 0.0143, 0.3514], ["In", 0.0002, 0.7493, 0.3532], ["In", 0.2497, 0.4973, 0.3536], ["In", 0.5055, 0.2576, 0.3563], ["In", 0.7452, 0.9962, 0.3569], ["In", 0.5133, 0.7611, 0.3538], ["In", 0.7631, 0.5089, 0.3574], ["As", 0.125, 0.125, 0.3103], ["As", 0.375, 0.375, 0.3103], ["As", 0.125, 0.625, 0.3103], ["As", 0.375, 0.875, 0.3103], ["As", 0.625, 0.125, 0.3103], ["As", 0.875, 0.375, 0.3103], ["As", 0.625, 0.625, 0.3103], ["As", 0.875, 0.875, 0.3103], ["In", 0.0, 0.0, 0.266], ["In", 0.25, 0.25, 0.266], ["In", 0.0, 0.5, 0.266], ["In", 0.25, 0.75, 0.266], ["In", 0.5, 0.0, 0.266], ["In", 0.75, 0.25, 0.266], ["In", 0.5, 0.5, 0.266], ["In", 0.75, 0.75, 0.266], ["As", 0.125, 0.375, 0.2217], ["As", 0.375, 0.125, 0.2217], ["As", 0.125, 0.875, 0.2217], ["As", 0.375, 0.625, 0.2217], ["As", 0.625, 0.375, 0.2217], ["As", 0.875, 0.125, 0.2217], ["As", 0.625, 0.875, 0.2217], ["As", 0.875, 0.625, 0.2217], ["In", 0.0, 0.25, 0.1773], ["In", 0.25, 0.0, 0.1773], ["In", 0.0, 0.75, 0.1773], ["In", 0.25, 0.5, 0.1773], ["In", 0.5, 0.25, 0.1773], ["In", 0.75, 0.0, 0.1773], ["In", 0.5, 0.75, 0.1773], ["In", 0.75, 0.5, 0.1773], ["As", 0.125, 0.125, 0.133], ["As", 0.375, 0.375, 0.133], ["As", 0.125, 0.625, 0.133], ["As", 0.375, 0.875, 0.133], ["As", 0.625, 0.125, 0.133], ["As", 0.875, 0.375, 0.133], ["As", 0.625, 0.625, 0.133], ["As", 0.875, 0.875, 0.133], ["In", 0.9953, 0.0024, 0.0925], ["In", 0.2523, 0.2502, 0.0867], ["In", 0.9924, 0.5042, 0.089], ["In", 0.2669, 0.7365, 0.0923], ["In", 0.491, 0.0098, 0.0876], ["In", 0.735, 0.2678, 0.0893], ["In", 0.5045, 0.5007, 0.0887], ["In", 0.7526, 0.7506, 0.0859], ["As", 0.1171, 0.378, 0.0459], ["As", 0.3766, 0.136, 0.036], ["As", 0.1332, 0.8682, 0.0586], ["As", 0.4009, 0.6448, 0.0413], ["As", 0.6043, 0.3743, 0.0409], ["As", 0.8836, 0.1445, 0.0542], ["As", 0.6312, 0.897, 0.0454], ["As", 0.8839, 0.6266, 0.0381], ["In", 0.0149, 0.2344, 0.9994], ["In", 0.2393, 0.9842, 0.0084], ["In", 0.052, 0.742, 0.0051], ["In", 0.2546, 0.5155, 0.0132], ["In", 0.4924, 0.2148, 0.9708], ["In", 0.7396, 0.0653, 0.0083], ["In", 0.5079, 0.8056, 0.992], ["In", 0.7303, 0.5049, 0.9999], ["Si", 0.7584, 0.2695, 0.9533], ["O", 0.076, 0.5737, 0.8453], ["Si", 0.8017, 0.8336, 0.6364], ["Si", 0.5835, 0.2772, 0.5676], ["O", 0.1512, 0.2183, 0.6739], ["O", 0.3442, 0.6429, 0.7531], ["Si", 0.7971, 0.9368, 0.9377], ["O", 0.9987, 0.9552, 0.6753], ["O", 0.4192, 0.018, 0.6039], ["Si", 0.0562, 0.2569, 0.8954], ["O", 0.1471, 0.1722, 0.8791], ["Si", 0.6688, 0.3407, 0.7144], ["O", 0.334, 0.3149, 0.6586], ["O", 0.5089, 0.9968, 0.5125], ["O", 0.7627, 0.6837, 0.4967], ["O", 0.2352, 0.0671, 0.5327], ["Si", 0.1852, 0.9766, 0.75], ["O", 0.0373, 0.3397, 0.6181], ["O", 0.417, 0.4573, 0.4843], ["O", 0.5817, 0.2706, 0.6887], ["O", 0.6647, 0.5918, 0.6315], ["Si", 0.6067, 0.0286, 0.541], ["O", 0.8272, 0.9624, 0.6297], ["Si", 0.7066, 0.6889, 0.788], ["O", 0.0448, 0.3995, 0.8017], ["Si", 0.3899, 0.6046, 0.8727], ["O", 0.7575, 0.4, 0.9548], ["Si", 0.3938, 0.0444, 0.794], ["O", 0.0492, 0.0109, 0.9151], ["O", 0.7756, 0.8158, 0.6825], ["Si", 0.0058, 0.4607, 0.8415], ["O", 0.6635, 0.2071, 0.9808], ["Si", 0.4429, 0.7953, 0.6485], ["O", 0.3577, 0.4937, 0.6137], ["Si", 0.1094, 0.2112, 0.7183], ["Si", 0.8318, 0.0462, 0.8095], ["O", 0.6918, 0.9738, 0.9615], ["O", 0.5296, 0.5722, 0.7252], ["Si", 0.3099, 0.9853, 0.6282], ["O", 0.861, 0.1025, 0.7687], ["O", 0.9782, 0.219, 0.7197], ["Si", 0.3392, 0.5231, 0.5689], ["Si", 0.5078, 0.4583, 0.5208], ["O", 0.5797, 0.7735, 0.9279], ["O", 0.4803, 0.7003, 0.8671], ["O", 0.2917, 0.4202, 0.5441], ["O", 0.1044, 0.8726, 0.9703], ["Si", 0.1958, 0.6273, 0.9295], ["O", 0.9587, 0.7767, 0.7185], ["O", 0.4214, 0.8922, 0.8982], ["O", 0.9078, 0.7611, 0.6249], ["Si", 0.824, 0.1424, 0.8872], ["O", 0.7323, 0.2534, 0.636], ["O", 0.6885, 0.3588, 0.5715], ["O", 0.1455, 0.8787, 0.5079], ["Si", 0.2103, 0.3856, 0.9357], ["O", 0.7795, 0.7022, 0.7495], ["O", 0.8289, 0.965, 0.458], ["O", 0.5032, 0.9716, 0.7998], ["O", 0.0871, 0.0772, 0.9872], ["O", 0.828, 0.1755, 0.483], ["Si", 0.7825, 0.3367, 0.6036], ["Si", 0.0229, 0.699, 0.6301], ["O", 0.682, 0.6502, 0.9727], ["O", 0.3199, 0.6339, 0.9121], ["O", 0.0658, 0.6722, 0.5214], ["O", 0.2498, 0.2005, 0.6014], ["O", 0.2409, 0.2875, 0.8115], ["O", 0.8163, 0.0143, 0.9003], ["O", 0.7223, 0.9732, 0.8047], ["Si", 0.9048, 0.0358, 0.6578], ["Si", 0.4172, 0.3589, 0.8905], ["O", 0.0942, 0.7565, 0.6636], ["Si", 0.0526, 0.846, 0.6945], ["O", 0.4615, 0.5428, 0.5525], ["O", 0.1552, 0.3149, 0.7423], ["O", 0.3262, 0.858, 0.6405], ["Si", 0.541, 0.9929, 0.6212], ["O", 0.8321, 0.612, 0.6827], ["O", 0.1055, 0.2958, 0.9389], ["O", 0.4897, 0.3239, 0.9266], ["Si", 0.0474, 0.6902, 0.8658], ["O", 0.8197, 0.449, 0.6253], ["O", 0.1979, 0.4918, 0.4793], ["O", 0.051, 0.788, 0.8349], ["O", 0.1526, 0.7086, 0.4573], ["O", 0.8066, 0.142, 0.8408], ["O", 0.0989, 0.9334, 0.7814], ["O", 0.5503, 0.6835, 0.4797], ["Si", 0.8586, 0.168, 0.7279], ["O", 0.5311, 0.8944, 0.6527], ["O", 0.9036, 0.9562, 0.9671], ["Si", 0.075, 0.4662, 0.6191], ["Si", 0.3342, 0.5573, 0.7893], ["Si", 0.0541, 0.9169, 0.8244], ["O", 0.0036, 0.568, 0.6364], ["O", 0.6316, 0.6674, 0.5565], ["Si", 0.3527, 0.2198, 0.8209], ["Si", 0.2133, 0.989, 0.4949], ["O", 0.6207, 0.79, 0.7899], ["O", 0.7847, 0.6868, 0.8258], ["Si", 0.6122, 0.9053, 0.8128], ["O", 0.1829, 0.6508, 0.9763], ["Si", 0.3069, 0.4449, 0.6533], ["O", 0.7279, 0.622, 0.896], ["Si", 0.1573, 0.0433, 0.8902], ["Si", 0.4093, 0.6158, 0.7126], ["O", 0.6439, 0.573, 0.789], ["Si", 0.1667, 0.3688, 0.7846], ["O", 0.1252, 0.7105, 0.9031], ["Si", 0.9881, 0.2253, 0.6011], ["O", 0.7061, 0.4451, 0.6889], ["Si", 0.757, 0.5278, 0.6572], ["O", 0.2832, 0.3921, 0.974], ["Si", 0.7016, 0.707, 0.9316], ["O", 0.8776, 0.2707, 0.5811], ["O", 0.4444, 0.4863, 0.8788], ["O", 0.2603, 0.0188, 0.9184], ["O", 0.7384, 0.2207, 0.9094], ["O", 0.7022, 0.7919, 0.6106], ["O", 0.9588, 0.1371, 0.6346], ["O", 0.1376, 0.0672, 0.4656], ["Si", 0.6223, 0.6893, 0.6025], ["O", 0.7905, 0.8062, 0.9287], ["O", 0.4617, 0.0779, 0.9384], ["O", 0.0956, 0.7179, 0.5919], ["O", 0.6089, 0.3852, 0.753], ["Si", 0.08, 0.7724, 0.4905], ["Si", 0.8246, 0.6165, 0.8629], ["O", 0.8716, 0.2165, 0.9693], ["Si", 0.6061, 0.2212, 0.6462], ["Si", 0.0336, 0.9799, 0.96], ["Si", 0.5198, 0.8126, 0.8868], ["O", 0.7245, 0.0033, 0.5208], ["O", 0.4952, 0.7182, 0.6145], ["O", 0.4163, 0.1738, 0.7811], ["Si", 0.7609, 0.0619, 0.4808], ["Si", 0.1878, 0.107, 0.5748], ["O", 0.1777, 0.464, 0.6485], ["O", 0.3106, 0.9772, 0.766], ["O", 0.1534, 0.0998, 0.7379], ["O", 0.6237, 0.5056, 0.5052], ["Si", 0.8378, 0.7247, 0.7087], ["O", 0.1466, 0.9699, 0.852], ["O", 0.6082, 0.9653, 0.5823], ["O", 0.3162, 0.9387, 0.4693], ["O", 0.6112, 0.1583, 0.5519], ["O", 0.0962, 0.5068, 0.5742], ["O", 0.9254, 0.6801, 0.8831], ["O", 0.4292, 0.2856, 0.8509], ["O", 0.2785, 0.2847, 0.4858], ["O", 0.1524, 0.5024, 0.9257], ["O", 0.3688, 0.9033, 0.9717], ["O", 0.2295, 0.4833, 0.7802], ["O", 0.9333, 0.9719, 0.8255], ["Si", 0.2857, 0.41, 0.4969], ["O", 0.4233, 0.7245, 0.6871], ["O", 0.8767, 0.4983, 0.8479], ["O", 0.1635, 0.8886, 0.7156], ["Si", 0.6445, 0.6437, 0.5102], ["O", 0.972, 0.8223, 0.4708], ["O", 0.3507, 0.5167, 0.6893], ["Si", 0.3822, 0.9787, 0.9312], ["O", 0.0402, 0.3713, 0.8737], ["O", 0.4462, 0.4845, 0.7889], ["O", 0.2635, 0.6285, 0.5584], ["O", 0.334, 0.0895, 0.8345], ["Si", 0.2634, 0.205, 0.649], ["O", 0.1993, 0.9975, 0.6021], ["O", 0.6049, 0.8757, 0.8591], ["O", 0.5306, 0.2703, 0.611], ["O", 0.5925, 0.0912, 0.6461], ["O", 0.0658, 0.1595, 0.5704], ["Si", 0.5578, 0.5022, 0.7641], ["O", 0.3076, 0.0827, 0.6615], ["O", 0.6523, 0.1006, 0.4548], ["O", 0.7697, 0.2652, 0.7283], ["O", 0.8319, 0.0828, 0.6933], ["O", 0.2853, 0.3505, 0.8995], ["O", 0.3198, 0.6093, 0.8324], ["Si", 0.1304, 0.6297, 0.5598], ["O", 0.9429, 0.1943, 0.8958], ["O", 0.5076, 0.3342, 0.5354]]}, "structure_after_r2scan": {"lattice_angstrom": [[12.219, 0.0, 0.0], [0.0, 12.219, 0.0], [0.0, 0.0, 34.45]], "sites_fractional": [["In", 0.9824, 0.9857, 0.4396], ["In", 0.2165, 0.1992, 0.4373], ["In", 0.0747, 0.5391, 0.4415], ["In", 0.2646, 0.7989, 0.4304], ["In", 0.4968, 0.9912, 0.4532], ["In", 0.7389, 0.2365, 0.4378], ["In", 0.4979, 0.5466, 0.4413], ["In", 0.7965, 0.7748, 0.4542], ["As", 0.1216, 0.3633, 0.3981], ["As", 0.3854, 0.1156, 0.4012], ["As", 0.1149, 0.8914, 0.3889], ["As", 0.3658, 0.6395, 0.3939], ["As", 0.6201, 0.3908, 0.404], ["As", 0.8759, 0.1273, 0.3931], ["As", 0.6265, 0.8609, 0.4065], ["As", 0.8911, 0.6246, 0.4055], ["In", 0.9979, 0.2506, 0.3513], ["In", 0.2589, 0.0094, 0.3522], ["In", 0.9957, 0.7446, 0.3537], ["In", 0.245, 0.4927, 0.3536], ["In", 0.5019, 0.2539, 0.3567], ["In", 0.7401, 0.9914, 0.3572], ["In", 0.5094, 0.7572, 0.3543], ["In", 0.7583, 0.5045, 0.3577], ["As", 0.125, 0.125, 0.3103], ["As", 0.375, 0.375, 0.3103], ["As", 0.125, 0.625, 0.3103], ["As", 0.375, 0.875, 0.3103], ["As", 0.625, 0.125, 0.3103], ["As", 0.875, 0.375, 0.3103], ["As", 0.625, 0.625, 0.3103], ["As", 0.875, 0.875, 0.3103], ["In", 0.0, 0.0, 0.266], ["In", 0.25, 0.25, 0.266], ["In", 0.0, 0.5, 0.266], ["In", 0.25, 0.75, 0.266], ["In", 0.5, 0.0, 0.266], ["In", 0.75, 0.25, 0.266], ["In", 0.5, 0.5, 0.266], ["In", 0.75, 0.75, 0.266], ["As", 0.125, 0.375, 0.2217], ["As", 0.375, 0.125, 0.2217], ["As", 0.125, 0.875, 0.2217], ["As", 0.375, 0.625, 0.2217], ["As", 0.625, 0.375, 0.2217], ["As", 0.875, 0.125, 0.2217], ["As", 0.625, 0.875, 0.2217], ["As", 0.875, 0.625, 0.2217], ["In", 0.0, 0.25, 0.1773], ["In", 0.25, 0.0, 0.1773], ["In", 0.0, 0.75, 0.1773], ["In", 0.25, 0.5, 0.1773], ["In", 0.5, 0.25, 0.1773], ["In", 0.75, 0.0, 0.1773], ["In", 0.5, 0.75, 0.1773], ["In", 0.75, 0.5, 0.1773], ["As", 0.125, 0.125, 0.133], ["As", 0.375, 0.375, 0.133], ["As", 0.125, 0.625, 0.133], ["As", 0.375, 0.875, 0.133], ["As", 0.625, 0.125, 0.133], ["As", 0.875, 0.375, 0.133], ["As", 0.625, 0.625, 0.133], ["As", 0.875, 0.875, 0.133], ["In", 0.9967, 0.0009, 0.0922], ["In", 0.2486, 0.2529, 0.086], ["In", 0.9913, 0.5046, 0.0889], ["In", 0.2662, 0.7367, 0.0914], ["In", 0.4905, 0.0081, 0.087], ["In", 0.733, 0.2693, 0.0897], ["In", 0.5046, 0.5005, 0.0881], ["In", 0.7506, 0.75, 0.0859], ["As", 0.1053, 0.3706, 0.0446], ["As", 0.3707, 0.1324, 0.0353], ["As", 0.1255, 0.8605, 0.0572], ["As", 0.3925, 0.6373, 0.0395], ["As", 0.5976, 0.3661, 0.0414], ["As", 0.8751, 0.1394, 0.055], ["As", 0.6259, 0.8907, 0.0447], ["As", 0.8766, 0.621, 0.0378], ["In", 0.9979, 0.2222, 0.9979], ["In", 0.2301, 0.9821, 0.009], ["In", 0.0412, 0.7325, 0.0042], ["In", 0.2423, 0.5083, 0.0116], ["In", 0.4768, 0.1925, 0.9672], ["In", 0.734, 0.06, 0.0069], ["In", 0.4941, 0.7988, 0.9932], ["In", 0.7243, 0.4948, 0.0003], ["Si", 0.743, 0.2565, 0.9527], ["O", 0.0555, 0.5592, 0.8432], ["Si", 0.7826, 0.8119, 0.6366], ["Si", 0.5654, 0.2611, 0.5675], ["O", 0.1305, 0.1988, 0.6731], ["O", 0.3224, 0.6218, 0.7521], ["Si", 0.7784, 0.9269, 0.9379], ["O", 0.9786, 0.9325, 0.676], ["O", 0.3999, 0.9955, 0.6029], ["Si", 0.0376, 0.2437, 0.8941], ["O", 0.1293, 0.1583, 0.8786], ["Si", 0.6476, 0.3197, 0.714], ["O", 0.3163, 0.2919, 0.6597], ["O", 0.4991, 0.9813, 0.512], ["O", 0.7506, 0.6677, 0.4964], ["O", 0.2234, 0.0556, 0.533], ["Si", 0.1609, 0.9575, 0.7505], ["O", 0.0183, 0.3191, 0.6169], ["O", 0.403, 0.4455, 0.4843], ["O", 0.5597, 0.2503, 0.6884], ["O", 0.6468, 0.5701, 0.6306], ["Si", 0.5946, 0.0128, 0.5415], ["O", 0.8102, 0.9399, 0.6292], ["Si", 0.6827, 0.6681, 0.7883], ["O", 0.0201, 0.3829, 0.8004], ["Si", 0.3713, 0.5843, 0.8712], ["O", 0.7544, 0.3863, 0.9561], ["Si", 0.3676, 0.0215, 0.7946], ["O", 0.0278, 0.0091, 0.9171], ["O", 0.7544, 0.7951, 0.6825], ["Si", 0.986, 0.4457, 0.8406], ["O", 0.646, 0.1981, 0.98], ["Si", 0.4234, 0.7739, 0.6477], ["O", 0.3517, 0.4687, 0.6146], ["Si", 0.0889, 0.1905, 0.7174], ["Si", 0.8041, 0.0276, 0.8097], ["O", 0.674, 0.9656, 0.9618], ["O", 0.5092, 0.5511, 0.725], ["Si", 0.2906, 0.9638, 0.6273], ["O", 0.8346, 0.0811, 0.7684], ["O", 0.9577, 0.1917, 0.7198], ["Si", 0.328, 0.5043, 0.5706], ["Si", 0.4942, 0.4435, 0.5205], ["O", 0.562, 0.7576, 0.9286], ["O", 0.4635, 0.6787, 0.8678], ["O", 0.2789, 0.4043, 0.5449], ["O", 0.0828, 0.8579, 0.9674], ["Si", 0.1763, 0.6132, 0.9279], ["O", 0.9347, 0.7544, 0.7196], ["O", 0.3959, 0.8659, 0.8989], ["O", 0.8873, 0.7365, 0.6257], ["Si", 0.8027, 0.1312, 0.8861], ["O", 0.7107, 0.232, 0.636], ["O", 0.6709, 0.3415, 0.572], ["O", 0.1394, 0.8677, 0.5069], ["Si", 0.1867, 0.375, 0.935], ["O", 0.7523, 0.6814, 0.7491], ["O", 0.8197, 0.954, 0.4593], ["O", 0.4767, 0.9493, 0.8007], ["O", 0.0708, 0.0623, 0.9891], ["O", 0.8208, 0.1633, 0.485], ["Si", 0.7636, 0.3151, 0.6041], ["Si", 0.0033, 0.6758, 0.6308], ["O", 0.6752, 0.6386, 0.9729], ["O", 0.2997, 0.61, 0.9103], ["O", 0.0618, 0.6607, 0.5215], ["O", 0.2307, 0.1819, 0.6019], ["O", 0.2114, 0.2631, 0.8101], ["O", 0.799, 0.0046, 0.9007], ["O", 0.6949, 0.9547, 0.8046], ["Si", 0.886, 0.0135, 0.6577], ["Si", 0.392, 0.3413, 0.8886], ["O", 0.0721, 0.7327, 0.6652], ["Si", 0.0295, 0.8225, 0.6958], ["O", 0.4487, 0.5261, 0.553], ["O", 0.1296, 0.2969, 0.7411], ["O", 0.3065, 0.8365, 0.6398], ["Si", 0.5215, 0.9722, 0.6206], ["O", 0.811, 0.5905, 0.683], ["O", 0.0837, 0.282, 0.9382], ["O", 0.4643, 0.3049, 0.9246], ["Si", 0.0281, 0.6754, 0.864], ["O", 0.802, 0.4261, 0.6263], ["O", 0.1843, 0.4806, 0.481], ["O", 0.0287, 0.7723, 0.8325], ["O", 0.1448, 0.6987, 0.4566], ["O", 0.7785, 0.1257, 0.84], ["O", 0.0686, 0.9304, 0.782], ["O", 0.5377, 0.6697, 0.48], ["Si", 0.8363, 0.1448, 0.7274], ["O", 0.511, 0.8735, 0.6521], ["O", 0.8841, 0.9454, 0.9681], ["Si", 0.0577, 0.445, 0.6174], ["Si", 0.3129, 0.5366, 0.7884], ["Si", 0.0264, 0.9026, 0.8246], ["O", 0.9868, 0.5445, 0.6365], ["O", 0.6183, 0.6503, 0.5562], ["Si", 0.3235, 0.1973, 0.8202], ["Si", 0.2048, 0.9797, 0.4945], ["O", 0.5964, 0.7687, 0.791], ["O", 0.7645, 0.667, 0.825], ["Si", 0.5869, 0.8847, 0.8135], ["O", 0.1704, 0.6416, 0.9744], ["Si", 0.2918, 0.4218, 0.6529], ["O", 0.7103, 0.6093, 0.8961], ["Si", 0.1354, 0.0296, 0.8906], ["Si", 0.389, 0.594, 0.7121], ["O", 0.6206, 0.5519, 0.7895], ["Si", 0.1415, 0.3492, 0.7837], ["O", 0.1086, 0.6965, 0.9005], ["Si", 0.9691, 0.2033, 0.601], ["O", 0.6834, 0.4248, 0.6886], ["Si", 0.737, 0.5062, 0.6571], ["O", 0.2615, 0.3814, 0.9727], ["Si", 0.6863, 0.6953, 0.9316], ["O", 0.8571, 0.2468, 0.5816], ["O", 0.426, 0.4657, 0.8759], ["O", 0.2397, 0.0019, 0.9177], ["O", 0.7193, 0.2118, 0.9085], ["O", 0.682, 0.7723, 0.6111], ["O", 0.9415, 0.1147, 0.6347], ["O", 0.1287, 0.0584, 0.4656], ["Si", 0.6044, 0.6688, 0.6021], ["O", 0.7719, 0.797, 0.9278], ["O", 0.4448, 0.059, 0.9334], ["O", 0.0763, 0.6979, 0.593], ["O", 0.589, 0.364, 0.753], ["Si", 0.0731, 0.7608, 0.4905], ["Si", 0.8057, 0.6008, 0.8629], ["O", 0.8522, 0.1925, 0.968], ["Si", 0.5838, 0.2018, 0.6458], ["Si", 0.0149, 0.9679, 0.9609], ["Si", 0.4989, 0.7919, 0.8877], ["O", 0.7138, 0.9904, 0.5218], ["O", 0.4768, 0.697, 0.6137], ["O", 0.3877, 0.1502, 0.7807], ["Si", 0.7521, 0.0507, 0.4823], ["Si", 0.1703, 0.0892, 0.5747], ["O", 0.1644, 0.442, 0.6448], ["O", 0.2846, 0.9512, 0.7675], ["O", 0.1403, 0.0807, 0.7359], ["O", 0.6104, 0.4903, 0.5051], ["Si", 0.8143, 0.7032, 0.709], ["O", 0.1163, 0.9527, 0.8538], ["O", 0.5927, 0.9476, 0.5824], ["O", 0.3086, 0.9333, 0.4687], ["O", 0.5956, 0.1418, 0.553], ["O", 0.0767, 0.4891, 0.5727], ["O", 0.907, 0.6657, 0.8822], ["O", 0.3991, 0.2645, 0.8498], ["O", 0.2662, 0.2726, 0.486], ["O", 0.1248, 0.4906, 0.9263], ["O", 0.3528, 0.8955, 0.9725], ["O", 0.2083, 0.4615, 0.7806], ["O", 0.9039, 0.9531, 0.8266], ["Si", 0.2725, 0.3977, 0.4977], ["O", 0.4039, 0.7015, 0.686], ["O", 0.8575, 0.4815, 0.8488], ["O", 0.1383, 0.8636, 0.7183], ["Si", 0.6321, 0.628, 0.51], ["O", 0.9632, 0.8094, 0.472], ["O", 0.3296, 0.4939, 0.6897], ["Si", 0.3619, 0.9607, 0.9298], ["O", 0.0283, 0.3589, 0.8724], ["O", 0.4236, 0.4622, 0.7877], ["O", 0.25, 0.6098, 0.5629], ["O", 0.3066, 0.0674, 0.8348], ["Si", 0.2441, 0.1837, 0.6493], ["O", 0.1807, 0.9779, 0.6011], ["O", 0.5814, 0.8579, 0.8598], ["O", 0.5102, 0.2538, 0.6106], ["O", 0.5677, 0.0721, 0.646], ["O", 0.0472, 0.1387, 0.5702], ["Si", 0.5366, 0.4805, 0.7639], ["O", 0.2875, 0.0604, 0.6609], ["O", 0.6445, 0.0925, 0.4563], ["O", 0.7497, 0.2442, 0.7269], ["O", 0.8105, 0.0598, 0.6927], ["O", 0.2601, 0.3425, 0.8981], ["O", 0.3017, 0.5927, 0.8309], ["Si", 0.1169, 0.6125, 0.5608], ["O", 0.9219, 0.186, 0.8917], ["O", 0.4934, 0.3185, 0.5343]]}, "definitions": "The barrier for holes is the channel's valence edge less the insulator's, and that for electrons is the insulator's conduction edge less the channel's. By our own rule, the glass's valence edge passes over one filled level for every 20 anions, which in oxides usually puts it 0.2 to 0.7 eV under the highest, and with nitrogen can put it further. Its conduction edge passes over up to as many empty levels that are spread over fewer than ten atoms.", "run_times": ["r²SCAN and HSE06 on the channel's crystal in our DFT code (8 atoms): 52 s on 16 vCPUs (AMD EPYC).", "melt, quench and vibrations of the glass with PET-MAD, 6 runs (117 atoms): 2,438 to 2,602 s each on 4 vCPUs (AMD EPYC).", "r²SCAN relaxation of the glass in our DFT code, 6 runs (117 atoms): 114 to 294 s each on 16 vCPUs (AMD EPYC, Intel Xeon).", "levels of the glass in our DFT code, once with HSE06 and twice with dielectric-dependent PBE0, 6 runs (117 atoms): 205 to 374 s each on 16 vCPUs (AMD EPYC, Intel Xeon).", "melt and quench of the insulator on the channel with PET-MAD, 10 runs (271 atoms): 592 to 1,949 s each on 16 vCPUs (AMD EPYC, Intel Xeon).", "r²SCAN relaxation of the stack in our DFT code, 10 runs (271 atoms): 234 to 738 s each on 16 vCPUs (AMD EPYC, Intel Xeon)."]}